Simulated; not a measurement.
{"formula": "PbHgCl4", "space_group": "C2/c", "property": "effective masses", "method": {"name": "r²SCAN+rVV10 without spin–orbit coupling or phonons, as the bare bands' conductivity masses, averaged over each edge's carriers at 300 K", "program": "The DFT code and BoltzTraP2 26.3.1", "known_error": "In our tests against HSE06 with spin–orbit coupling, r²SCAN's mean masses were 8% off for the electrons of 12 semiconductors and 13% off for the holes of nine, which were mostly too light."}, "notes": ["A carrier's mass is the harmonic mean over directions.", "The distance to the next band is the least at one k-point, among the states within 0.1 eV of the edge.", "Spin–orbit coupling on its heavy atoms can change the masses markedly.", "Coordinates of k are in the reciprocal axes of the conventional cell.", "The remaining notes are on the crystal's structure and ground state.", "Without spin–orbit coupling, the gap in r²SCAN+rVV10 of a halide of Tl or Pb is typically about 10% too narrow.", "With spin–orbit coupling a gap in r²SCAN+rVV10 is usually too narrow, so it needn't be nearer the real one than the gap without."], "caution": "The crystal's structure or ground state is in some doubt; see the notes after the results.", "structure": {"cell": {"a": 9.288, "b": 14.302, "c": 6.691, "beta": 132.94}, "sites": [["Pb", "4e", 0, 0.1391, 0.25], ["Hg", "4e", 0, 0.5982, 0.25], ["Cl", "8f", 0.1672, 0.2869, 0.6555], ["Cl", "8f", 0.2309, 0.0364, 0.7875]], "relaxed_in": "r²SCAN+rVV10", "starting_structure": "a calculated one from the Alexandria database"}, "values": {"electron_mass_mₑ": 0.8, "electron_masses_by_direction_mₑ": {"normal to the ab plane": 0.44, "along a": 1.3, "along b": 1.4}, "electron_density_of_states_mass_mₑ": 1.4, "effective_density_of_conduction_states_at_300_K_per_cm3": 4.4e+19, "conduction_bottom_at": "near k = (0.08, 1, 0.28)", "distance_to_the_next_conduction_band_eV": 0.68, "hole_mass_mₑ": 1.4, "hole_masses_by_direction_mₑ": {"at 8° from c": 0.8, "along b": 1.8, "at 8° from the normal to the bc plane": 2.8}, "hole_density_of_states_mass_mₑ": 1.4, "effective_density_of_valence_states_at_300_K_per_cm3": 4.1e+19, "valence_top_at": "zone-boundary point k = (0, 1, 0)", "distance_to_the_next_valence_band_eV": 0.09}, "ground_state": {"method": "r²SCAN+rVV10", "program": "dft", "energy_above_hull_meV_per_atom": 27, "magnetic_order": "none"}, "notes_on_the_results": {"notes": ["The remaining notes are on the crystal's structure and ground state.", "The crystal's strongest bonds, judged by their lengths, formed layers before its relaxation, and now form a three-dimensional network."]}, "run_times": {"this_property": ["r²SCAN+rVV10 single point with band energies, 6 runs (12 atoms, 32 k-points): from 10 s (bands at 82 k-points) to 33 s (bands at 285 k-points) on 16 vCPUs (Intel Xeon), summing to 2.1 min.", "r²SCAN+rVV10 single point with band energies (12 atoms, 32 k-points, bands at 1 k-point): 10 s on 4 vCPUs (Intel Xeon).", "BoltzTraP2, band interpolation and Boltzmann transport (12 atoms, 6 bands, 635 irreducible k-points): 23 s on 4 vCPUs (Intel Xeon).", "Together these used 36 vCPU-minutes."]}}